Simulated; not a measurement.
{"film": "amorphous In–Zn oxide (In:Zn = 1:3)", "defect": "an oxygen vacancy", "method": "Plane-wave PAW DFT in VASP 6.6.1, with the potentials In_d, Ga_d_GW, Zn, O and H, at 450 eV, in a periodic amorphous cell of about 72 metal atoms, made self-consistent at the one k-point (¼, ¼, ¼). Each run begins with a rough one in PBEsol, which in a charged cell gives a BRMIX warning, as it starts from neutral atoms. Every run is a single point at a structure that r²SCAN relaxed in our DFT code, in a cell that a learned potential had quenched. A defect's structure is a minimum from a search about one site. It needn't be the lowest there, nor its charge the stable one. The cell has one defect for about 100 O, and a uniform background cancels any charge. Its O are matched to the perfect film's by the least movement, which also names any vacant site, and a distance from the defect is from the nearest of that site and its H. r²SCAN and LAK are meta-GGAs, and HSE06 is a screened hybrid. A quadrupole coupling, as NMR sees it, is C_Q = eQV_zz/h, where V_zz is the largest principal value in size of the electric field gradient at the nucleus, with the atoms at rest and no spin. η is that tensor's asymmetry, from 0 to 1, and near 1 the sign of C_Q means little. Q is 2.85783 for ²H, −25.58 for ¹⁷O, 772 for ¹¹⁵In, 107 for ⁷¹Ga and 122 for ⁶⁷Zn, in mb (Pyykkö, Mol. Phys. 116, 1328, 2018), the last good to 8%. The cores are frozen, so their polarisation is left out. The atoms described are any H, any hydroxyl's O, the nearest metal to any H on metal and, where electrons are trapped, the nearby metal or pair of metals whose spheres gain most s electrons in r²SCAN. Beside an H, those must also match the metals that hold the electrons in our DFT code. If that leaves no O or no metal, the most changed one is added, which is that within 4 Å whose 1s level the defect moves most, up or down. In, Ga and Zn count as bonded to O within 2.65, 2.35 and 2.5 Å, and to H within 2.45, 2.2 and 2.25, and H to O within 1.3.", "film's_making": "The film is modelled by 7 cubic, periodic and stoichiometric cells of 153 atoms, with no surface and no hydrogen of their own. A learned potential cooled each from a melt, at 30 K/ps from 1,900 to 700 K, at no pressure. Most compositions were cooled more slowly, but those like this one then tend to crystallise. 3 more of this film's cells were dropped for beginning to crystallise. r²SCAN relaxed the cells to zero pressure, though a cube keeps a shear stress of about 1 GPa, and aged them: it put a vacancy (neutral, and +2) or a proton at each O, or a hydride beside each metal atom, relaxed, undid that and relaxed again, and kept any form that was over 0.04 eV lower with no O–O or metal–metal bond. A wider search can still find lower ones. A sputtered or ALD film isn't made so, and its structure may differ.", "known_errors": "Against PySCF's r²SCAN with all electrons in 11 small molecules, the gradients at In, Ga and Zn were on average 10 to 12% too small with the usual potentials, and 2 to 4% with semicore ones, which free the next s and p shells. With either they were about 4% too small at O, and 3% too large at H. In four cells of amorphous InGaZnO₄, semicore potentials raised In's by 10%, Ga's by 9% and Zn's by 4%. No value here is corrected for that. In five defects' cells with the usual potentials, a cutoff of 600 eV or four k-points moved an element's in r²SCAN by under 1% on average. No larger cell was tried, and no second code has repeated a film.", "lab_check": "Against seven measured couplings of Zn, Ga and O in crystalline oxides and hydroxides, r²SCAN's median miss was 20%, which misses our bar of 15%, LAK's 20% and HSE06's 18%. r²SCAN's were 20 to 26% too small at three Ga, 43% at the one Zn, and up to 17% too large at three O. With semicore potentials, which we tried afterwards, its median miss was 18%. We found none at In or H, or in a film.", "series": "Quadrupole couplings: oxygen vacancies in amorphous In–Zn oxide (In:Zn = 1:3)", "cell": {"name": "cell 6, site 133", "atoms_with_no_defect": "In18 Zn54 O81", "side_Å": 12.46, "film's_density_g/cm³": 6.03}, "charge": "0", "metals_about_the_vacant_site_in_the_perfect_film": "In2Zn", "atoms_within_4_Å_of_the_defect_or_described_below,_by_their_numbers_in_this_cell,_xyz_in_Å": "the vacant site: 0.00 0.00 0.00; In 16: -0.20 1.69 1.00; In 3: -2.02 -0.48 0.25; Zn 57: -0.35 0.20 -2.61; O 143: 1.86 2.02 0.45; Zn 29: 2.75 0.26 0.65; O 130: 0.34 -0.92 2.77; O 89: -2.28 1.17 1.59; O 103: 0.36 1.98 -2.25; O 148: -2.20 -0.06 -2.12; O 125: -1.66 -2.39 1.41; O 87: 2.88 -1.68 0.55; Zn 40: 2.13 2.15 -1.58; Zn 35: 1.62 -2.14 2.14; O 88: 0.91 -1.19 -3.10; O 105: 3.14 0.48 -1.46; O 121: 0.37 -3.47 -1.01; O 119: -1.18 3.50 0.27; O 139: -0.11 2.22 3.08; Zn 58: -0.48 -3.75 0.73; Zn 38: 1.00 0.57 3.69; Zn 31: 0.00 -2.86 -2.79; Zn 30: -0.73 3.58 -1.62", "about_this_form": ["In r²SCAN this form's highest filled level lies over the conduction edge or within 0.3 eV of it, so in a larger cell the band may take its electrons."], "nuclei": [{"nucleus": "¹⁷O of atom 130", "is": "the most changed O within 4 Å", "neighbours_(and_how_many_O_each_metal_has)": "Zn at 1.87 Å (4 O), Zn at 1.88 Å (4 O), Zn at 1.93 Å (4 O)", "from_the_defect_Å": 2.94, "in_the_perfect_film": "Zn at 1.85 Å (4 O), Zn at 1.87 Å (4 O), Zn at 1.89 Å (4 O)", "moved_from_there_Å": 0.27, "in_the_perfect_film_in_r²SCAN": {"C_Q_MHz": 4.61, "η": 0.6}, "C_Q_MHz": {"r²SCAN": 3.49, "LAK": 3.27, "HSE06": 3.71}, "η": {"r²SCAN": 0.78, "LAK": 0.81, "HSE06": 0.74}}, {"nucleus": "¹¹⁵In of atom 3", "is": "a metal with a share of the trapped electrons", "neighbours": "O at 2.14, 2.18, 2.26 and 2.41 Å; nearest metal In at 2.93 Å", "from_the_defect_Å": 2.09, "in_the_perfect_film": "O at 2.09, 2.13, 2.16, 2.19 and 2.31 Å; nearest metal Zn at 2.99 Å", "moved_from_there_Å": 0.06, "s_electrons_gained_in_r²SCAN": 0.12, "in_the_perfect_film_in_r²SCAN": {"C_Q_MHz": -184, "η": 0.89}, "C_Q_MHz": {"r²SCAN": 174, "LAK": 178, "HSE06": 185}, "η": {"r²SCAN": 0.72, "LAK": 0.77, "HSE06": 0.75}}, {"nucleus": "¹¹⁵In of atom 16", "is": "a metal with a share of the trapped electrons", "neighbours": "O at 2.14, 2.16, 2.17 and 2.22 Å; nearest metal In at 2.93 Å", "from_the_defect_Å": 1.98, "in_the_perfect_film": "O at 2.11, 2.12, 2.13, 2.15 and 2.20 Å; nearest metal Zn at 3.11 Å", "moved_from_there_Å": 0.17, "s_electrons_gained_in_r²SCAN": 0.07, "in_the_perfect_film_in_r²SCAN": {"C_Q_MHz": 169, "η": 0.59}, "C_Q_MHz": {"r²SCAN": 155, "LAK": 161, "HSE06": 170}, "η": {"r²SCAN": 0.78, "LAK": 0.6, "HSE06": 0.7}}], "other_atoms_within_4_Å": {"columns": "the atom (and its neighbours), its distance from the defect in Å, C_Q in MHz in the perfect film in r²SCAN, the same here in r²SCAN, LAK and HSE06, and η here in r²SCAN", "rows": ["Zn 57 (4 O) 2.64 11.5 32.1 32.8 32.4 0.21", "O 143 (InZn3) 2.78 2.10 -2.46 -2.28 -2.40 0.87", "Zn 29 (4 O) 2.83 37.8 44.5 45.5 44.6 0.33", "O 89 (In3Zn) 3.01 -2.01 -1.87 -1.63 -1.70 0.46", "O 103 (Zn4) 3.02 1.66 1.78 1.59 1.94 0.90", "O 148 (InZn3) 3.05 -2.76 1.80 1.68 1.78 0.90", "O 125 (InZn3) 3.23 2.06 1.97 1.93 1.98 0.43", "O 87 (InZn3) 3.38 2.86 3.10 2.91 3.22 0.35", "Zn 40 (4 O) 3.42 17.1 18.0 18.4 18.3 0.41", "Zn 35 (4 O) 3.43 -22.6 -21.4 -21.8 -22.6 0.53", "O 88 (InZn3) 3.44 2.16 2.36 2.21 2.43 0.85", "O 105 (InZn3) 3.49 -2.15 2.30 2.12 -2.49 1.00", "O 121 (InZn3) 3.63 2.49 2.64 -2.49 2.84 0.97", "O 119 (In2Zn2) 3.70 1.08 1.55 1.44 1.58 0.39", "O 139 (InZn3) 3.80 3.08 2.93 2.84 2.98 0.64", "Zn 58 (4 O) 3.85 -16.0 -16.4 -16.8 -17.3 0.45", "Zn 38 (4 O) 3.87 -37.6 -37.1 -37.4 -39.1 0.63", "Zn 31 (4 O) 3.99 19.4 20.0 20.4 20.5 0.22", "Zn 30 (4 O) 4.00 15.1 16.3 16.7 16.5 0.50"]}, "run_times": ["r²SCAN ground state, with core levels and field gradients, in VASP, 2 runs (152 to 153 atoms): 381 to 536 s each on 16 vCPUs (Intel Xeon).", "LAK ground state, with core levels and field gradients, in VASP (152 atoms): 1,052 s on 16 vCPUs (AMD EPYC).", "HSE06 ground state, with core levels and field gradients, in VASP (152 atoms): 2,911 s on 16 vCPUs (Intel Xeon)."]}